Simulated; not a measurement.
{"formula": "NpHICl", "space_group": "R3m", "property": "effective masses", "method": {"name": "r²SCAN+rVV10 without spin–orbit coupling or phonons, as the bare bands' conductivity masses, averaged over each edge's carriers at 300 K", "program": "The DFT code and BoltzTraP2 26.3.1"}, "notes": ["A carrier's mass is the harmonic mean over directions.", "The distance to the next band is the least at one k-point, among the states within 0.1 eV of the edge.", "The masses are averaged over magnetic domains.", "The moments are held in their order, which a real crystal may have lost at 300 K. Another order, even of nearly the same energy, can halve or double a heavy mass.", "Values are capped at 50 mₑ. A heavier mass is only rough, and the interpolation's noise can make it far too light.", "The magnetic cell is 4 times as large as the crystal's primitive cell. That folds the bands, so the next band can be the same one, brought from another wavevector.", "In reality an actinide's 5f bands are much changed by spin–orbit coupling and by correlation, which are left out, so the figures for any edge that is made of them are only a rough guide.", "The remaining notes are on the crystal's structure and ground state.", "A partly filled 5f shell has several states in r²SCAN, and a calculation can end in one that is up to 0.1 eV per atom above the lowest, with another gap and another ranking of the magnetic orders.", "The ground state's moments on neptunium are the spins alone, without the orbital moments that spin–orbit coupling brings. The real moments on neptunium, and their order, may be quite different, or they may vanish.", "r²SCAN puts the filled 5f levels of neptunium too high and the empty ones too low, so the real gap may be much wider than r²SCAN's, as it was by 1.5 to 2 eV in our tests of three dioxides.", "With spin–orbit coupling a gap in r²SCAN+rVV10 is usually too narrow, so it needn't be nearer the real one than the gap without.", "r²SCAN+rVV10 can choose the wrong magnetic order, or give one to a crystal that really has none."], "caution": "Some of these results are doubtful; see the notes after them.", "structure": {"cell": {"a": 4.004, "c": 21.303}, "sites": [["Np", "3a", 0, 0, 0], ["H", "3a", 0, 0, 0.337], ["I", "3a", 0, 0, 0.7703], ["Cl", "3a", 0, 0, 0.5867]], "relaxed_in": "r²SCAN+rVV10", "starting_structure": "a calculated one from the Alexandria database"}, "values": {"electron_mass_mₑ": 17, "electron_masses_by_direction_mₑ": {"in the ab plane": 14, "along c": 31}, "electron_density_of_states_mass_mₑ": 16, "effective_density_of_conduction_states_at_300_K_per_cm3": 1.6e+21, "distance_to_the_next_conduction_band_of_its_spin_eV": 0.0, "hole_mass_mₑ": "over 50", "hole_masses_by_direction_mₑ": {"in the ab plane": "over 50", "along c": "over 50"}, "hole_density_of_states_mass_mₑ": 36, "effective_density_of_valence_states_at_300_K_per_cm3": 5.4e+21, "distance_to_the_next_valence_band_of_its_spin_eV": 0.0}, "ground_state": {"method": "r²SCAN+rVV10", "program": "dft", "energy_above_hull_meV_per_atom": 2, "magnetic_order": "antiferromagnetic"}, "notes_on_the_results": {"notes": ["Two bands of one spin meet at the conduction bottom, to within 5 meV.", "Holes: 91 mₑ in the ab plane and 360 along c, with a harmonic mean of 120. Their density-of-states mass, with all bands and valleys, is 36.1 mₑ. Two bands of one spin meet at the edge, to within 5 meV.", "HSE06 puts a band edge in another valley, so the masses may differ from these.", "The gap of these bands, 1.83 eV, is well under HSE06's, 3.46, so their edges may be other states than the real ones, or have other shapes."], "on_the_method": {"known_error": "We have no test on magnets or on bands as narrow as its electrons' and holes', whose masses depend strongly on the functional, and whose real carriers often hop as small polarons."}}, "run_times": {"this_property": ["r²SCAN+rVV10 single point with band energies, 4 runs (16 atoms, 128 k-points, spin-polarised): from 97 s (bands at 48 k-points) to 5.7 min (bands at 320 k-points) on 16 vCPUs, summing to 15 min.", "BoltzTraP2, band interpolation and Boltzmann transport (16 atoms, 28 bands, 173 irreducible k-points): 10 s on 4 vCPUs (AMD EPYC).", "Together these used 4.0 vCPU-hours."]}}